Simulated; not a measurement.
{"formula": "YAg2", "space_group": "I4/mmm", "property": "relaxed structure and ground state", "method": {"name": "r²SCAN", "program": "ABINIT 10.8.3", "in_general": "The crystal is relaxed with density functional theory in ABINIT, a plane-wave PAW code, using r²SCAN, a meta-GGA functional, with spin. DFT starts from a learned potential's guess (PET-MAD or PET-OMat) where that lies near the starting structure, and from the starting structure too where the guess goes far. A few collinear magnetic orders are tried wherever a moment survives, and the relaxation keeps the starting symmetry unless such an order lowers it. All this is at 0 K, for perfectly ordered crystals, without zero-point energy, spin–orbit coupling, a Hubbard U or long-range dispersion forces. ABINIT's PAW files are the JTH set, which was made with PBE."}, "structure": {"cell": {"a": 3.716, "c": 9.228}, "sites": [["Y", "2a", 0, 0, 0], ["Ag", "4e", 0, 0, 0.3294]], "relaxed_in": "r²SCAN", "starting_structure": "a calculated one from the Materials Project", "before_relaxation": {"space_group": "I4/mmm", "cell": {"a": 3.72, "c": 9.217}, "sites": [["Y", "2a", 0, 0, 0], ["Ag", "4e", 0, 0, 0.3293]]}}, "values": {"volume_Å3_per_atom": 21.24, "density_g_per_cm3": 7.94, "formation_energy_eV_per_atom": -0.323, "band_gap_eV": 0.0, "magnetic_order": "none"}, "notes_on_the_results": {"notes": ["Relaxed YAg₂: space group I4/mmm, 3 atoms in the primitive cell, 21.24 Å³ per atom, 7.94 g/cm³", "Neighbours: Y has 10 Ag (2 at 3.04 and 8 at 3.06 Å). Ag has 5 Ag (4 at 3.01 and 1 at 3.15 Å) and 5 Y (1 at 3.04 and 4 at 3.06 Å). The shortest Y–Y distance is 3.72 Å.", "Formation energy: −0.323 eV per atom, from hcp Y (space group P6_3/mmc, ferromagnetic in r²SCAN, unlike the real metal; the moments lower it by about 40 meV per atom) and fcc Ag (space group Fm-3m).", "Magnetism: no moments. No lower state came from starting with parallel spins.", "Band gap (r²SCAN): none, so it is a metal. The density of states at the Fermi level, averaged over about 0.1 eV, is 0.38 per eV per atom."]}, "run_times": {"this_calculation": ["ABINIT, r²SCAN single point, 3 runs (3 atoms, light settings): from 53 s (400 k-points) to 99 s (75 k-points, spin-polarised) on 16 vCPUs (AMD EPYC), summing to 4.0 min.", "The learned potential PET-OMat, finite-difference Hessian to precondition DFT's relaxation, 2 runs (3 atoms): 9 to 11 s each on 4 vCPUs (AMD EPYC).", "ABINIT, r²SCAN relaxation, 2 runs (3 atoms, 3 steps): 2.9 min (288 k-points) and 4.5 min (1,600 k-points) on 16 vCPUs (AMD EPYC).", "ABINIT, r²SCAN single point with band energies (3 atoms, 864 k-points, bands at 153 k-points): 2.5 min on 16 vCPUs (AMD EPYC).", "Together these used 3.7 vCPU-hours."]}}